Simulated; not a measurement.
{"series": "A molecule breaks one of its bonds on a bare surface (the surface: a free monolayer of WSe₂)", "what_changes": "the etchant", "about": "These values are gathered from the members' own records, and the series may have further members that aren't given here. A pair of members is compared in the methods that have both. The methods disagree on it if two put it in opposite orders, each by more than any stated margin, and it's otherwise too close to tell if one is within that margin. Signs are counted likewise. A percentage is null where the mean size is within the margin. Agreement between methods doesn't show that they're right.", "quantities": [{"quantity": "the barrier from the lowest earlier minimum on the surface to the saddle, in eV", "methods_and_checks": ["Plane-wave PAW DFT on slabs in VASP 6.6.1, with no zero-point terms. A learned potential proposed the structures, r²SCAN+rVV10 converged them, and any other method is a single point on those. This sort of step hasn't been checked against measurements. Where 17 saddles from the same search were set against experiments, mostly for small molecules on silicon and metals, r²SCAN+rVV10's energy from the gas was off by 0.38 eV on average (70% of their mean size), and too low in 16. These checks, and any counts of repeated searches, are from calculations in our DFT code, another code. The quickest 26 of 28 steps that were searched afresh in both codes had the same sort of outcome, though in one a search found only a part of the path. Their r²SCAN+rVV10 barriers and other energies differed by a mean 0.018 eV (under 2%), and by at most 0.05 eV but for two reaction energies (0.13 and 0.28 eV), whose searches probably found different products. The other 2 weren't compared. RPBE has no dispersion term, so can put a state that dispersion binds, as it does a large adsorbed molecule, far too high. The methods' agreement is therefore also counted without it."], "members": [{"member": "ClF₃", "r²SCAN+rVV10": 0.23, "HSE06-D3(BJ)": 0.45, "rev-vdW-DF2": 0.11, "RPBE": 0.04}, {"member": "Cl₂", "r²SCAN+rVV10": 1.17, "HSE06-D3(BJ)": 1.38, "rev-vdW-DF2": 0.99, "RPBE": 1.35}], "agreement": {"margin": 0.03, "all methods but RPBE": {"on_each_member's_sign": {"agree": 2, "disagree": 0}, "on_each_pair's_order": {"agree": 1, "disagree": 0}}, "all methods": {"on_each_member's_sign": {"agree": 2, "disagree": 0}, "on_each_pair's_order": {"agree": 1, "disagree": 0}}, "HSE06-D3(BJ) against r²SCAN+rVV10": {"on_each_member's_sign": {"agree": 2, "disagree": 0}, "on_each_pair's_order": {"agree": 1, "disagree": 0}, "mean_difference": 0.215, "mean_absolute_difference_as_percent_of_the_mean_size": 30.7, "mean_absolute_difference_in_changes_between_members_as_percent_of_their_mean_size": 1.1}, "rev-vdW-DF2 against r²SCAN+rVV10": {"on_each_member's_sign": {"agree": 2, "disagree": 0}, "on_each_pair's_order": {"agree": 1, "disagree": 0}, "mean_difference": -0.15, "mean_absolute_difference_as_percent_of_the_mean_size": 21.4, "mean_absolute_difference_in_changes_between_members_as_percent_of_their_mean_size": 6.4}, "RPBE against r²SCAN+rVV10": {"on_each_member's_sign": {"agree": 2, "disagree": 0}, "on_each_pair's_order": {"agree": 1, "disagree": 0}, "mean_difference": -0.005, "mean_absolute_difference_as_percent_of_the_mean_size": 26.4, "mean_absolute_difference_in_changes_between_members_as_percent_of_their_mean_size": 39.4}}}, {"quantity": "the largest rise on the whole way from the reactants to the products, any desorption included, in eV", "methods_and_checks": ["Plane-wave PAW DFT on slabs in VASP 6.6.1, with no zero-point terms. A learned potential proposed the structures, r²SCAN+rVV10 converged them, and any other method is a single point on those. This sort of step hasn't been checked against measurements. Where 17 saddles from the same search were set against experiments, mostly for small molecules on silicon and metals, r²SCAN+rVV10's energy from the gas was off by 0.38 eV on average (70% of their mean size), and too low in 16. These checks, and any counts of repeated searches, are from calculations in our DFT code, another code. The quickest 26 of 28 steps that were searched afresh in both codes had the same sort of outcome, though in one a search found only a part of the path. Their r²SCAN+rVV10 barriers and other energies differed by a mean 0.018 eV (under 2%), and by at most 0.05 eV but for two reaction energies (0.13 and 0.28 eV), whose searches probably found different products. The other 2 weren't compared. RPBE has no dispersion term, so can put a state that dispersion binds, as it does a large adsorbed molecule, far too high. The methods' agreement is therefore also counted without it."], "members": [{"member": "ClF₃", "r²SCAN+rVV10": 0.23, "HSE06-D3(BJ)": 0.45, "rev-vdW-DF2": 0.11, "RPBE": 0.04}, {"member": "Cl₂", "r²SCAN+rVV10": 1.17, "HSE06-D3(BJ)": 1.38, "rev-vdW-DF2": 0.99, "RPBE": 1.35}], "agreement": {"margin": 0.03, "all methods but RPBE": {"on_each_member's_sign": {"agree": 2, "disagree": 0}, "on_each_pair's_order": {"agree": 1, "disagree": 0}}, "all methods": {"on_each_member's_sign": {"agree": 2, "disagree": 0}, "on_each_pair's_order": {"agree": 1, "disagree": 0}}, "HSE06-D3(BJ) against r²SCAN+rVV10": {"on_each_member's_sign": {"agree": 2, "disagree": 0}, "on_each_pair's_order": {"agree": 1, "disagree": 0}, "mean_difference": 0.215, "mean_absolute_difference_as_percent_of_the_mean_size": 30.7, "mean_absolute_difference_in_changes_between_members_as_percent_of_their_mean_size": 1.1}, "rev-vdW-DF2 against r²SCAN+rVV10": {"on_each_member's_sign": {"agree": 2, "disagree": 0}, "on_each_pair's_order": {"agree": 1, "disagree": 0}, "mean_difference": -0.15, "mean_absolute_difference_as_percent_of_the_mean_size": 21.4, "mean_absolute_difference_in_changes_between_members_as_percent_of_their_mean_size": 6.4}, "RPBE against r²SCAN+rVV10": {"on_each_member's_sign": {"agree": 2, "disagree": 0}, "on_each_pair's_order": {"agree": 1, "disagree": 0}, "mean_difference": -0.005, "mean_absolute_difference_as_percent_of_the_mean_size": 26.4, "mean_absolute_difference_in_changes_between_members_as_percent_of_their_mean_size": 39.4}}}, {"quantity": "the saddle's energy from the gas, in eV", "methods_and_checks": ["Plane-wave PAW DFT on slabs in VASP 6.6.1, with no zero-point terms. A learned potential proposed the structures, r²SCAN+rVV10 converged them, and any other method is a single point on those. This sort of step hasn't been checked against measurements. Where 17 saddles from the same search were set against experiments, mostly for small molecules on silicon and metals, r²SCAN+rVV10's energy from the gas was off by 0.38 eV on average (70% of their mean size), and too low in 16. These checks, and any counts of repeated searches, are from calculations in our DFT code, another code. The quickest 26 of 28 steps that were searched afresh in both codes had the same sort of outcome, though in one a search found only a part of the path. Their r²SCAN+rVV10 barriers and other energies differed by a mean 0.018 eV (under 2%), and by at most 0.05 eV but for two reaction energies (0.13 and 0.28 eV), whose searches probably found different products. The other 2 weren't compared. RPBE has no dispersion term, so can put a state that dispersion binds, as it does a large adsorbed molecule, far too high. The methods' agreement is therefore also counted without it."], "members": [{"member": "ClF₃", "r²SCAN+rVV10": -0.22, "HSE06-D3(BJ)": 0.09, "rev-vdW-DF2": -0.4, "RPBE": 0.03}, {"member": "Cl₂", "r²SCAN+rVV10": 0.89, "HSE06-D3(BJ)": 1.04, "rev-vdW-DF2": 0.67, "RPBE": 1.38}], "agreement": {"margin": 0.03, "all methods but RPBE": {"on_each_member's_sign": {"agree": 1, "disagree": 1}, "on_each_pair's_order": {"agree": 1, "disagree": 0}}, "all methods": {"on_each_member's_sign": {"agree": 1, "disagree": 1}, "on_each_pair's_order": {"agree": 1, "disagree": 0}}, "HSE06-D3(BJ) against r²SCAN+rVV10": {"on_each_member's_sign": {"agree": 1, "disagree": 1}, "on_each_pair's_order": {"agree": 1, "disagree": 0}, "mean_difference": 0.23, "mean_absolute_difference_as_percent_of_the_mean_size": 41.4, "mean_absolute_difference_in_changes_between_members_as_percent_of_their_mean_size": 14.4}, "rev-vdW-DF2 against r²SCAN+rVV10": {"on_each_member's_sign": {"agree": 2, "disagree": 0}, "on_each_pair's_order": {"agree": 1, "disagree": 0}, "mean_difference": -0.2, "mean_absolute_difference_as_percent_of_the_mean_size": 36.0, "mean_absolute_difference_in_changes_between_members_as_percent_of_their_mean_size": 3.6}, "RPBE against r²SCAN+rVV10": {"on_each_member's_sign": {"agree": 1, "disagree": 0, "too_close_to_tell": 1}, "on_each_pair's_order": {"agree": 1, "disagree": 0}, "mean_difference": 0.37, "mean_absolute_difference_as_percent_of_the_mean_size": 66.7, "mean_absolute_difference_in_changes_between_members_as_percent_of_their_mean_size": 21.6}}}, {"quantity": "the adsorption energy, in eV", "methods_and_checks": ["Plane-wave PAW DFT on slabs in VASP 6.6.1, with no zero-point terms. A learned potential proposed the structures, r²SCAN+rVV10 converged them, and any other method is a single point on those. This sort of step hasn't been checked against measurements. Where 17 saddles from the same search were set against experiments, mostly for small molecules on silicon and metals, r²SCAN+rVV10's energy from the gas was off by 0.38 eV on average (70% of their mean size), and too low in 16. These checks, and any counts of repeated searches, are from calculations in our DFT code, another code. The quickest 26 of 28 steps that were searched afresh in both codes had the same sort of outcome, though in one a search found only a part of the path. Their r²SCAN+rVV10 barriers and other energies differed by a mean 0.018 eV (under 2%), and by at most 0.05 eV but for two reaction energies (0.13 and 0.28 eV), whose searches probably found different products. The other 2 weren't compared. RPBE has no dispersion term, so can put a state that dispersion binds, as it does a large adsorbed molecule, far too high. The methods' agreement is therefore also counted without it."], "members": [{"member": "ClF₃", "r²SCAN+rVV10": -0.45, "HSE06-D3(BJ)": -0.36, "rev-vdW-DF2": -0.51, "RPBE": -0.01}, {"member": "Cl₂", "r²SCAN+rVV10": -0.28, "HSE06-D3(BJ)": -0.34, "rev-vdW-DF2": -0.32, "RPBE": 0.03}], "agreement": {"margin": 0.03, "all methods but RPBE": {"on_each_member's_sign": {"agree": 2, "disagree": 0}, "on_each_pair's_order": {"agree": 0, "disagree": 0, "too_close_to_tell": 1}}, "all methods": {"on_each_member's_sign": {"agree": 0, "disagree": 0, "too_close_to_tell": 2}, "on_each_pair's_order": {"agree": 0, "disagree": 0, "too_close_to_tell": 1}}, "HSE06-D3(BJ) against r²SCAN+rVV10": {"on_each_member's_sign": {"agree": 2, "disagree": 0}, "on_each_pair's_order": {"agree": 0, "disagree": 0, "too_close_to_tell": 1}, "mean_difference": 0.015, "mean_absolute_difference_as_percent_of_the_mean_size": 20.5, "mean_absolute_difference_in_changes_between_members_as_percent_of_their_mean_size": 88.2}, "rev-vdW-DF2 against r²SCAN+rVV10": {"on_each_member's_sign": {"agree": 2, "disagree": 0}, "on_each_pair's_order": {"agree": 1, "disagree": 0}, "mean_difference": -0.05, "mean_absolute_difference_as_percent_of_the_mean_size": 13.7, "mean_absolute_difference_in_changes_between_members_as_percent_of_their_mean_size": 11.8}, "RPBE against r²SCAN+rVV10": {"on_each_member's_sign": {"agree": 0, "disagree": 0, "too_close_to_tell": 2}, "on_each_pair's_order": {"agree": 1, "disagree": 0}, "mean_difference": 0.375, "mean_absolute_difference_as_percent_of_the_mean_size": 102.7, "mean_absolute_difference_in_changes_between_members_as_percent_of_their_mean_size": 76.5}}}, {"quantity": "the reaction energy, in eV", "methods_and_checks": ["Plane-wave PAW DFT on slabs in VASP 6.6.1, with no zero-point terms. A learned potential proposed the structures, r²SCAN+rVV10 converged them, and any other method is a single point on those. This sort of step hasn't been checked against measurements. Where 17 saddles from the same search were set against experiments, mostly for small molecules on silicon and metals, r²SCAN+rVV10's energy from the gas was off by 0.38 eV on average (70% of their mean size), and too low in 16. These checks, and any counts of repeated searches, are from calculations in our DFT code, another code. The quickest 26 of 28 steps that were searched afresh in both codes had the same sort of outcome, though in one a search found only a part of the path. Their r²SCAN+rVV10 barriers and other energies differed by a mean 0.018 eV (under 2%), and by at most 0.05 eV but for two reaction energies (0.13 and 0.28 eV), whose searches probably found different products. The other 2 weren't compared. RPBE has no dispersion term, so can put a state that dispersion binds, as it does a large adsorbed molecule, far too high. The methods' agreement is therefore also counted without it. A member's note names its product. In a plain one just one of the gas's bonds has parted, no halogen has taken the site of one of the surface's anions, and no two of those have bonded. A product that has reacted further can lie far lower, and so doesn't compare with plain ones."], "members": [{"member": "ClF₃", "note": "Its path ends as ClF₂ (near the surface, with no covalent bond to it) + F (on 1 Se), where the ClF₂ is held as an anion, with a Bader charge of -0.8. It's to the lowest product found, which is at another bond or site than the path. The path's own is -0.64 eV in r²SCAN+rVV10. The lowest product found with no other bond of the gas parted is another form of ClF₂ (near the surface, with no covalent bond to it) + F (on 1 Se), where the ClF₂ is held as an anion, with a Bader charge of -0.9.", "r²SCAN+rVV10": -0.82, "HSE06-D3(BJ)": -0.77, "rev-vdW-DF2": -0.95, "RPBE": -0.28}, {"member": "Cl₂", "note": "Its path ends as Cl (held as an anion, with a Bader charge of -0.6, near the surface but with no covalent bond to it) + Cl (on 1 Se).", "r²SCAN+rVV10": 0.69, "HSE06-D3(BJ)": 0.78, "rev-vdW-DF2": 0.48, "RPBE": 1.17}], "agreement": {"margin": 0.03, "all methods but RPBE": {"on_each_member's_sign": {"agree": 2, "disagree": 0}, "on_each_pair's_order": {"agree": 1, "disagree": 0}}, "all methods": {"on_each_member's_sign": {"agree": 2, "disagree": 0}, "on_each_pair's_order": {"agree": 1, "disagree": 0}}, "HSE06-D3(BJ) against r²SCAN+rVV10": {"on_each_member's_sign": {"agree": 2, "disagree": 0}, "on_each_pair's_order": {"agree": 1, "disagree": 0}, "mean_difference": 0.07, "mean_absolute_difference_as_percent_of_the_mean_size": 9.3, "mean_absolute_difference_in_changes_between_members_as_percent_of_their_mean_size": 2.6}, "rev-vdW-DF2 against r²SCAN+rVV10": {"on_each_member's_sign": {"agree": 2, "disagree": 0}, "on_each_pair's_order": {"agree": 1, "disagree": 0}, "mean_difference": -0.17, "mean_absolute_difference_as_percent_of_the_mean_size": 22.5, "mean_absolute_difference_in_changes_between_members_as_percent_of_their_mean_size": 5.3}, "RPBE against r²SCAN+rVV10": {"on_each_member's_sign": {"agree": 2, "disagree": 0}, "on_each_pair's_order": {"agree": 1, "disagree": 0}, "mean_difference": 0.51, "mean_absolute_difference_as_percent_of_the_mean_size": 67.5, "mean_absolute_difference_in_changes_between_members_as_percent_of_their_mean_size": 4.0}}}]}